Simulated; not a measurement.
{"formula": "VFeCoSn", "space_group": "F-43m", "property": "relaxed structure and formation energy", "method": {"name": "r²SCAN", "program": "dft", "known_error": "On magnetic metals in our tests, it missed measured formation enthalpies by 0.08 eV per atom and volumes by 2% on average. Its competing phases and elements may have used any of our builds. Put on one zero, their energies agreed within 0.13 meV per atom in nine of ten, but about one magnetic run in fifty ended in another state."}, "notes": ["A learned potential took the relaxation's first steps, and DFT finished it. No distortion of lower symmetry was looked for, except any that an order of spins or orbitals brings, so the crystal may be unstable against one.", "The values with spin–orbit coupling rest on a further run, with no atom moved and the spins started along c. All the others leave it out.", "The hull is built from a list of measured and predicted phases of these elements, in the same method. Most of those were relaxed by a learned potential and then loosely by DFT, which in a few left the potential's cell as it was.", "In our tests the cohesive energies of 22 transition metals missed by 0.4 eV per atom on average, and a compound carries its elements' errors in proportion.", "The states at the Fermi level are averaged over about 0.1 eV.", "Our list of phases has no other structure of this formula, so none was compared.", "r²SCAN puts the magnetic metals Cr, Fe and Co too low in energy beside many of their compounds, so one that has been made can seem unstable, most of all where that element is among its competing phases. In our tests, the formation energies of CoSb, Co₂P, Zr₂Co, HfCo₂, FeGe, FeSi and Cr₃Si lay about 0.1 to 0.2 eV per atom above measured ones, but those of Pt's alloys with Cr or Fe (CrPt₃, FePt, FePt₃ and Fe₃Pt) lay about as far below. r²SCAN puts grey tin, the reference for Sn, about 0.1 eV per atom too far below white tin, the metal (against the real difference in Mehl et al., arXiv:2010.07168). So a metal's formation energy can be about 0.1 eV too high for each Sn atom, as our fit to measured intermetallics also finds, with a wide scatter. That changes its energy above the hull only where elemental Sn is a competing phase.", "r²SCAN can give a metal moments that are too large, or that the real one lacks, and can choose the wrong order."], "caution": "Some of these results are doubtful; see the notes after them.", "structure": {"cell": {"a": 5.997}, "sites": [["V", "4a", 0, 0, 0], ["Fe", "4c", 0.25, 0.25, 0.25], ["Co", "4d", 0.75, 0.75, 0.75], ["Sn", "4b", 0.5, 0.5, 0.5]], "relaxed_in": "r²SCAN", "before_relaxation": {"source": "a calculated one from the Alexandria database", "space_group": "F-43m", "cell": {"a": 6.001}, "sites": [["V", "4a", 0, 0, 0], ["Fe", "4c", 0.25, 0.25, 0.25], ["Co", "4d", 0.75, 0.75, 0.75], ["Sn", "4b", 0.5, 0.5, 0.5]]}}, "values": {"formation_energy_eV_per_atom": 0.013, "energy_above_hull_meV_per_atom": 186, "cohesive_energy_eV_per_atom": 4.32, "band_gap_eV": 0.0, "states_at_fermi_level_per_eV_per_atom": 0.47, "unenhanced_sommerfeld_coefficient_mJ_per_K2_per_mol_of_atoms": 1.1, "density_g_per_cm3": 8.76, "volume_Å3_per_atom": 13.48, "magnetic_order": "ferrimagnetic", "kind_of_order_is_decided_in_this_method": false, "net_moment_μB_per_formula_unit": 2.11, "formation_energy_with_spin_orbit_eV_per_atom": 0.013, "band_gap_with_spin_orbit_eV": 0.0, "states_at_fermi_level_with_spin_orbit_per_eV_per_atom": 0.47, "dimensions_of_bonding": 3, "is_polar": false, "nearest_neighbours_Å": {"Fe–Sn": 2.6, "V–Co": 2.6, "V–Fe": 2.6}, "neighbours": {"V": "4 Fe at 2.60 Å, 4 Co at 2.60 Å and 6 Sn at 3.00 Å", "Fe": "4 Sn at 2.60 Å, 4 V at 2.60 Å and 6 Co at 3.00 Å", "Co": "4 V at 2.60 Å, 4 Sn at 2.60 Å and 6 Fe at 3.00 Å", "Sn": "4 Fe at 2.60 Å, 4 Co at 2.60 Å and 6 V at 3.00 Å"}, "lowest_mixture_of_other_formulas": [{"formula": "FeCo", "space_group": "Pm-3m", "share_of_atoms": 0.5, "formation_energy_eV_per_atom": -0.219, "structure_is_from": "the Materials Project"}, {"formula": "V2Sn", "space_group": "I4/mmm", "share_of_atoms": 0.375, "formation_energy_eV_per_atom": -0.17, "structure_is_from": "OQMD"}, {"formula": "Sn", "share_of_atoms": 0.125}], "energy_above_that_mixture_meV_per_atom": 186}, "notes_on_the_results": {"notes": ["The formation energy is relative to bcc V, ferromagnetic bcc Fe, ferromagnetic fcc Co (lower in r²SCAN than its usual form) and grey Sn.", "The magnetic order is undecided, since the lowest states are too close to rank with confidence."]}, "run_times": {"relaxation_and_ground_state": ["The learned potential PET-OMat, first guess at the structure, which DFT may not use (4 atoms): 10 s on 4 vCPUs (AMD EPYC).", "r²SCAN single point, 3 runs (4 atoms, spin-polarised): from 12 s (6×6×6 k-mesh) to 23 s (1,024 k-points, light settings) on 4 vCPUs (AMD EPYC), summing to 55 s.", "r²SCAN relaxation (4 atoms, 9×9×9 k-mesh, spin-polarised, 4 steps): 11 s on 4 vCPUs (AMD EPYC).", "r²SCAN relaxation, 3 runs (spin-polarised): from 14 s (4 atoms, 16×16×16 k-mesh, 4 steps) to 22 s (8 atoms, 392 k-points, 6 steps) on 16 vCPUs, summing to 50 s.", "r²SCAN single point, 16 runs (light settings): from 5 s (4 atoms, 9×9×9 k-mesh) to 28 s (8 atoms, 512 k-points, spin-polarised) on 4 vCPUs (AMD EPYC), summing to 3.5 min.", "r²SCAN single point (8 atoms, 2,048 k-points, spin-polarised): 29 s on 16 vCPUs (AMD EPYC).", "r²SCAN single point with band energies (4 atoms, 16×16×16 k-mesh, bands at 145 k-points, spin-polarised): 26 s on 4 vCPUs (AMD EPYC).", "r²SCAN single point with density of states (4 atoms, 14×14×14 k-mesh, spin-polarised): 25 s on 4 vCPUs (AMD EPYC).", "r²SCAN+SOC single point with density of states (4 atoms, 14×14×14 k-mesh): 44 s on 16 vCPUs (AMD EPYC).", "Together these used 55 vCPU-minutes."]}}